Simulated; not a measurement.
{"formula": "La6Ni2N", "space_group": "P2_1/c", "property": "orbital make-up of the electronic states", "method": {"name": "r²SCAN, with Löwdin's projections of the states", "program": "our DFT code", "known_error": "In our tests on 61 crystals, our DFT code and VASP agreed within 0.05 eV on a centre and 1 point on a share nine times in ten, but another choice of orbitals often changes a share by 10 to 60% of itself, and typically moves a centre by 0.1 eV, or by 0.3 for an early metal's d and 0.7 for a metal's p."}, "notes": ["Our DFT code projects the states on free atoms' orbitals, made orthogonal by Löwdin's method, and our own script averages over energy, so counts and shares are approximate."], "caution": "The crystal's structure or ground state is in some doubt; see the notes after the results.", "values": {"filled_shells": null, "shares_at_the_fermi_level_percent": null}, "structure": {"cell": {"a": 6.724, "b": 7.109, "c": 12.195, "beta": 123.36}, "sites": [["La", "4e", 0.1034, 0.1814, 0.434], ["La", "4e", 0.251, 0.6662, 0.4351], ["La", "4e", 0.363, 0.0508, 0.2362], ["Ni", "4e", 0.2103, 0.1036, 0.7584], ["N", "2a", 0, 0, 0]], "relaxed_in": "r²SCAN", "starting_structure": "a calculated one from the Alexandria database"}, "ground_state": {"method": "r²SCAN", "program": "our DFT code", "energy_above_hull_meV_per_atom": 15, "magnetic_order": "ferromagnetic", "kind_of_order_is_decided_in_this_method": false}, "notes_on_the_results": {"notes": ["A run for this analysis departs from the ground state's: a moment differs by 0.21 μB. So one of the two isn't converged, or they are in different states. For that reason its figures, which follow, don't count as the crystal's values. Filled states per atom, of the shells that this analysis covers, with their centre, and in brackets their mean energies around the 10% and the 90% mark: La 5d, 2.1 electrons at −1.50 eV (−3.26 to −0.22); La 4f, 0.2 electrons at −1.53 eV (−3.26 to −0.19); Ni 3d, 8.8 electrons at −2.00 eV (−2.29 to −1.54); N 2p, 3.9 electrons at −3.21 eV (−3.50 to −1.94). Energies are from the Fermi level, and states are counted down to −12 eV. A shell may have gaps between its marks, and a little weight in a distant band can pull either one far out. The d shell of La is wide enough to take in part of its neighbours' states, so its count can be too high. The f shell of La is empty in the free atom, so what is counted in it is mixed in from other states, and depends much on the projection.", "A run for this analysis departs from the ground state's: a moment differs by 0.21 μB. So one of the two isn't converged, or they are in different states. For that reason its figures, which follow, don't count as the crystal's values. States at the Fermi level, per eV and per atom of each element: La 5d 0.826, La 4f 0.077, Ni 3d 0.281 and N 2p 0.097. So the states there are 69% La 5d, 6% La 4f, 8% Ni 3d, 1% N 2p and 15% in other orbitals. The d shell of La is wide enough to take in part of its neighbours' states, so its share can be too high. The f shell of La is empty in the free atom, so its share depends much on the projection. All the states, of both spins, per eV and atom: 0.796 at the Fermi level. Below it they average 0.957 over 0.3 eV and 0.812 over 1.5 eV, and above it 0.930 and 1.151. Within 1.5 eV of the Fermi level, and averaged over about 0.1 eV, that density is highest (1.46) at +1.40 eV. It is lowest (0.077) at the lower end of that range.", "The remaining notes are on the crystal's structure and ground state.", "The magnetic order is undecided, since the lowest states are too close to rank with confidence. DFT often gives a metal weak moments that the real one lacks, so this one's may not be real."]}, "run_times": {"this_property": ["Our DFT code, r²SCAN single point with density of states, 2 runs (18 atoms, 700-point k-mesh for the density of states, spin-polarised): 7.2 min (120 k-points) and 23 min (384 k-points) on 16 vCPUs (AMD EPYC)."]}}